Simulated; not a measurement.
{"series": "A free film of polar orthorhombic (Pca2₁) HfO2 with (111) faces, 2 layers of cations thick, at its crystal's own lattice", "what_changes": "what cancels the polarisation's bound charge", "about": "These values are gathered from the members' own records, and the series may have further members that aren't given here. A pair of members is compared in the methods that have both. The methods disagree on it if two put it in opposite orders, each by more than any stated margin, and it's otherwise too close to tell if one is within that margin. Signs are counted likewise. A percentage is null where the mean size is within the margin. Agreement between methods doesn't show that they're right.", "quantities": [{"quantity": "the film's gap, in eV", "methods_and_checks": [{"for": ["nothing"], "about": "Single points, in VASP unless another code is named, on r²SCAN+rVV10 structures that the learned potential PET-MAD searched, at 0 K with static nuclei. One-shot HSE06 is HSE06's energy and levels on r²SCAN+rVV10's orbitals, without self-consistency. The crystals' ionisation energies in HSE06, one-shot or self-consistent, against 9 from photoemission on oxides and GaN: 7% off on average (our mark is 10%), and 3 are too large in size; the changes between them are 71% off (mark 50%), and 24 of 27 go the right way. This missed our marks. A search with twice the effort, from another seed, found a lower form, by over 0.02 J/m², in 0 of 40 bare films that keep their phase. The largest gain was 0.00 J/m², or 0% of their mean surface energy. The records give the forms so found, but a film with no such start may have missed as much. One-shot gaps are wider than self-consistent ones by 10% in TiO2, 32% in CeO2, and within 5% of them in our other compounds that had both."}, {"for": ["1 × (F⁻ added on the polarisation's positive face and O replaced by F on its negative one)"], "about": "Single points, in VASP unless another code is named, on r²SCAN+rVV10 structures that the learned potential PET-MAD searched, at 0 K with static nuclei. One-shot HSE06 is HSE06's energy and levels on r²SCAN+rVV10's orbitals, without self-consistency. The crystals' ionisation energies in HSE06, one-shot or self-consistent, against 9 from photoemission on oxides and GaN: 7% off on average (our mark is 10%), and 3 are too large in size; the changes between them are 71% off (mark 50%), and 24 of 27 go the right way. This missed our marks. A search with twice the effort, from another seed, found a lower form, by over 0.02 J/m², in 3 of 34 films with an ending or moved ions that keep their phase. The largest gain was 0.09 J/m², or 8% of their mean surface energy. The records give the forms so found, but a film with no such start may have missed as much. One-shot gaps are wider than self-consistent ones by 10% in TiO2, 32% in CeO2, and within 5% of them in our other compounds that had both."}, {"for": ["1 × (OH⁻ added on the polarisation's positive face and H⁺ added on its negative one)"], "about": "Single points, in VASP unless another code is named, on r²SCAN+rVV10 structures that the learned potential PET-MAD searched, at 0 K with static nuclei. One-shot HSE06 is HSE06's energy and levels on r²SCAN+rVV10's orbitals, without self-consistency. The crystals' ionisation energies in HSE06, one-shot or self-consistent, against 9 from photoemission on oxides and GaN: 7% off on average (our mark is 10%), and 3 are too large in size; the changes between them are 71% off (mark 50%), and 24 of 27 go the right way. This missed our marks. A search with twice the effort, from another seed, found a lower form, by over 0.02 J/m², in 3 of 34 films with an ending or moved ions that keep their phase. The largest gain was 0.09 J/m², or 8% of their mean surface energy. The records give the forms so found, but a film with no such start may have missed as much. With hydrogen on the faces, the levels depend on which of several nearly tied arrangements is lowest. In 33 of our first 94 watered films with several forms, those within 0.1 eV of each other differed by over 0.5 eV in the vacuum's step, and by up to 1.9 eV, or 30% of an ionisation energy. One-shot gaps are wider than self-consistent ones by 10% in TiO2, 32% in CeO2, and within 5% of them in our other compounds that had both."}], "members": [{"member": "nothing", "note": "Its faces have over 11 μC/cm² of uncancelled charge. Its polar shift is only rough, and can be off by up to 40% of the crystal's. It's taken from its middle cations' bonded anions alone, as the film is too thin or too rearranged for their whole cages.", "r²SCAN+rVV10": 4.3, "one-shot HSE06": 5.45, "HSE06": 5.27}, {"member": "1 × (F⁻ added on the polarisation's positive face and O replaced by F on its negative one)", "note": "Its polar shift is only rough, and can be off by up to 40% of the crystal's. It's taken from its middle cations' bonded anions alone, as the film is too thin or too rearranged for their whole cages.", "r²SCAN+rVV10": 4.61, "one-shot HSE06": 5.82, "HSE06": 5.69}, {"member": "1 × (OH⁻ added on the polarisation's positive face and H⁺ added on its negative one)", "note": "Its polar shift is only rough, and can be off by up to 40% of the crystal's. It's taken from its middle cations' bonded anions alone, as the film is too thin or too rearranged for their whole cages.", "r²SCAN+rVV10": 4.53, "one-shot HSE06": 5.71, "HSE06": 5.57}], "agreement": {"margin": 0.05, "all methods": {"on_each_member's_sign": {"agree": 3, "disagree": 0}, "on_each_pair's_order": {"agree": 3, "disagree": 0}}, "one-shot HSE06 against r²SCAN+rVV10": {"on_each_member's_sign": {"agree": 3, "disagree": 0}, "on_each_pair's_order": {"agree": 3, "disagree": 0}, "mean_difference": 1.18, "mean_absolute_difference_as_percent_of_the_mean_size": 26.3, "mean_absolute_difference_in_changes_between_members_as_percent_of_their_mean_size": 19.4}, "HSE06 against r²SCAN+rVV10": {"on_each_member's_sign": {"agree": 3, "disagree": 0}, "on_each_pair's_order": {"agree": 3, "disagree": 0}, "mean_difference": 1.03, "mean_absolute_difference_as_percent_of_the_mean_size": 23.0, "mean_absolute_difference_in_changes_between_members_as_percent_of_their_mean_size": 35.5}}}, {"quantity": "the crystal's ionisation energy through the film's faces, as their mean, in eV", "methods_and_checks": [{"for": ["nothing"], "about": "Single points, in VASP unless another code is named, on r²SCAN+rVV10 structures that the learned potential PET-MAD searched, at 0 K with static nuclei. One-shot HSE06 is HSE06's energy and levels on r²SCAN+rVV10's orbitals, without self-consistency. The crystals' ionisation energies in HSE06, one-shot or self-consistent, against 9 from photoemission on oxides and GaN: 7% off on average (our mark is 10%), and 3 are too large in size; the changes between them are 71% off (mark 50%), and 24 of 27 go the right way. This missed our marks. A search with twice the effort, from another seed, found a lower form, by over 0.02 J/m², in 0 of 40 bare films that keep their phase. The largest gain was 0.00 J/m², or 0% of their mean surface energy. The records give the forms so found, but a film with no such start may have missed as much. One-shot gaps are wider than self-consistent ones by 10% in TiO2, 32% in CeO2, and within 5% of them in our other compounds that had both."}, {"for": ["1 × (F⁻ added on the polarisation's positive face and O replaced by F on its negative one)"], "about": "Single points, in VASP unless another code is named, on r²SCAN+rVV10 structures that the learned potential PET-MAD searched, at 0 K with static nuclei. One-shot HSE06 is HSE06's energy and levels on r²SCAN+rVV10's orbitals, without self-consistency. The crystals' ionisation energies in HSE06, one-shot or self-consistent, against 9 from photoemission on oxides and GaN: 7% off on average (our mark is 10%), and 3 are too large in size; the changes between them are 71% off (mark 50%), and 24 of 27 go the right way. This missed our marks. A search with twice the effort, from another seed, found a lower form, by over 0.02 J/m², in 3 of 34 films with an ending or moved ions that keep their phase. The largest gain was 0.09 J/m², or 8% of their mean surface energy. The records give the forms so found, but a film with no such start may have missed as much. One-shot gaps are wider than self-consistent ones by 10% in TiO2, 32% in CeO2, and within 5% of them in our other compounds that had both."}, {"for": ["1 × (OH⁻ added on the polarisation's positive face and H⁺ added on its negative one)"], "about": "Single points, in VASP unless another code is named, on r²SCAN+rVV10 structures that the learned potential PET-MAD searched, at 0 K with static nuclei. One-shot HSE06 is HSE06's energy and levels on r²SCAN+rVV10's orbitals, without self-consistency. The crystals' ionisation energies in HSE06, one-shot or self-consistent, against 9 from photoemission on oxides and GaN: 7% off on average (our mark is 10%), and 3 are too large in size; the changes between them are 71% off (mark 50%), and 24 of 27 go the right way. This missed our marks. A search with twice the effort, from another seed, found a lower form, by over 0.02 J/m², in 3 of 34 films with an ending or moved ions that keep their phase. The largest gain was 0.09 J/m², or 8% of their mean surface energy. The records give the forms so found, but a film with no such start may have missed as much. With hydrogen on the faces, the levels depend on which of several nearly tied arrangements is lowest. In 33 of our first 94 watered films with several forms, those within 0.1 eV of each other differed by over 0.5 eV in the vacuum's step, and by up to 1.9 eV, or 30% of an ionisation energy. One-shot gaps are wider than self-consistent ones by 10% in TiO2, 32% in CeO2, and within 5% of them in our other compounds that had both."}], "members": [{"member": "nothing", "note": "Its faces have over 11 μC/cm² of uncancelled charge. Its polar shift is only rough, and can be off by up to 40% of the crystal's. It's taken from its middle cations' bonded anions alone, as the film is too thin or too rearranged for their whole cages."}, {"member": "1 × (F⁻ added on the polarisation's positive face and O replaced by F on its negative one)", "note": "Its polar shift is only rough, and can be off by up to 40% of the crystal's. It's taken from its middle cations' bonded anions alone, as the film is too thin or too rearranged for their whole cages.", "r²SCAN+rVV10": 7.63, "one-shot HSE06": 8.38, "HSE06": 8.38}, {"member": "1 × (OH⁻ added on the polarisation's positive face and H⁺ added on its negative one)", "note": "Its polar shift is only rough, and can be off by up to 40% of the crystal's. It's taken from its middle cations' bonded anions alone, as the film is too thin or too rearranged for their whole cages.", "r²SCAN+rVV10": 6.95, "one-shot HSE06": 7.7, "HSE06": 7.69}], "agreement": {"margin": 0.05, "all methods": {"on_each_member's_sign": {"agree": 2, "disagree": 0}, "on_each_pair's_order": {"agree": 1, "disagree": 0}}, "one-shot HSE06 against r²SCAN+rVV10": {"on_each_member's_sign": {"agree": 2, "disagree": 0}, "on_each_pair's_order": {"agree": 1, "disagree": 0}, "mean_difference": 0.75, "mean_absolute_difference_as_percent_of_the_mean_size": 10.3, "mean_absolute_difference_in_changes_between_members_as_percent_of_their_mean_size": 0.0}, "HSE06 against r²SCAN+rVV10": {"on_each_member's_sign": {"agree": 2, "disagree": 0}, "on_each_pair's_order": {"agree": 1, "disagree": 0}, "mean_difference": 0.745, "mean_absolute_difference_as_percent_of_the_mean_size": 10.2, "mean_absolute_difference_in_changes_between_members_as_percent_of_their_mean_size": 1.5}}}, {"quantity": "the mean surface stress, in N/m", "methods_and_checks": [{"for": ["nothing"], "about": "Single points, in VASP unless another code is named, on r²SCAN+rVV10 structures that the learned potential PET-MAD searched, at 0 K with static nuclei. One-shot HSE06 is HSE06's energy and levels on r²SCAN+rVV10's orbitals, without self-consistency. It hasn't been checked against measurements. A search with twice the effort, from another seed, found a lower form, by over 0.02 J/m², in 0 of 40 bare films that keep their phase. The largest gain was 0.00 J/m², or 0% of their mean surface energy. The records give the forms so found, but a film with no such start may have missed as much."}, {"for": ["1 × (F⁻ added on the polarisation's positive face and O replaced by F on its negative one)", "1 × (OH⁻ added on the polarisation's positive face and H⁺ added on its negative one)"], "about": "Single points, in VASP unless another code is named, on r²SCAN+rVV10 structures that the learned potential PET-MAD searched, at 0 K with static nuclei. One-shot HSE06 is HSE06's energy and levels on r²SCAN+rVV10's orbitals, without self-consistency. It hasn't been checked against measurements. A search with twice the effort, from another seed, found a lower form, by over 0.02 J/m², in 3 of 34 films with an ending or moved ions that keep their phase. The largest gain was 0.09 J/m², or 8% of their mean surface energy. The records give the forms so found, but a film with no such start may have missed as much."}], "members": [{"member": "nothing", "note": "Its faces have over 11 μC/cm² of uncancelled charge. Its polar shift is only rough, and can be off by up to 40% of the crystal's. It's taken from its middle cations' bonded anions alone, as the film is too thin or too rearranged for their whole cages."}, {"member": "1 × (F⁻ added on the polarisation's positive face and O replaced by F on its negative one)", "note": "Its polar shift is only rough, and can be off by up to 40% of the crystal's. It's taken from its middle cations' bonded anions alone, as the film is too thin or too rearranged for their whole cages.", "r²SCAN+rVV10": 3.44}, {"member": "1 × (OH⁻ added on the polarisation's positive face and H⁺ added on its negative one)", "note": "Its polar shift is only rough, and can be off by up to 40% of the crystal's. It's taken from its middle cations' bonded anions alone, as the film is too thin or too rearranged for their whole cages.", "r²SCAN+rVV10": 3.46}]}, {"quantity": "the vacuum's level beside the polarisation's negative face, over that beside its positive one, in eV", "methods_and_checks": [{"for": ["nothing"], "about": "Single points, in VASP unless another code is named, on r²SCAN+rVV10 structures that the learned potential PET-MAD searched, at 0 K with static nuclei. One-shot HSE06 is HSE06's energy and levels on r²SCAN+rVV10's orbitals, without self-consistency. It hasn't been checked against measurements. A search with twice the effort, from another seed, found a lower form, by over 0.02 J/m², in 0 of 40 bare films that keep their phase. The largest gain was 0.00 J/m², or 0% of their mean surface energy. The records give the forms so found, but a film with no such start may have missed as much."}, {"for": ["1 × (F⁻ added on the polarisation's positive face and O replaced by F on its negative one)"], "about": "Single points, in VASP unless another code is named, on r²SCAN+rVV10 structures that the learned potential PET-MAD searched, at 0 K with static nuclei. One-shot HSE06 is HSE06's energy and levels on r²SCAN+rVV10's orbitals, without self-consistency. It hasn't been checked against measurements. A search with twice the effort, from another seed, found a lower form, by over 0.02 J/m², in 3 of 34 films with an ending or moved ions that keep their phase. The largest gain was 0.09 J/m², or 8% of their mean surface energy. The records give the forms so found, but a film with no such start may have missed as much."}, {"for": ["1 × (OH⁻ added on the polarisation's positive face and H⁺ added on its negative one)"], "about": "Single points, in VASP unless another code is named, on r²SCAN+rVV10 structures that the learned potential PET-MAD searched, at 0 K with static nuclei. One-shot HSE06 is HSE06's energy and levels on r²SCAN+rVV10's orbitals, without self-consistency. It hasn't been checked against measurements. A search with twice the effort, from another seed, found a lower form, by over 0.02 J/m², in 3 of 34 films with an ending or moved ions that keep their phase. The largest gain was 0.09 J/m², or 8% of their mean surface energy. The records give the forms so found, but a film with no such start may have missed as much. With hydrogen on the faces, the levels depend on which of several nearly tied arrangements is lowest. In 33 of our first 94 watered films with several forms, those within 0.1 eV of each other differed by over 0.5 eV in the vacuum's step, and by up to 1.9 eV, or 30% of an ionisation energy."}], "members": [{"member": "nothing", "note": "Its faces have over 11 μC/cm² of uncancelled charge. Its polar shift is only rough, and can be off by up to 40% of the crystal's. It's taken from its middle cations' bonded anions alone, as the film is too thin or too rearranged for their whole cages.", "r²SCAN+rVV10": 0.82, "r²SCAN": 0.83, "PBEsol": 0.76, "LDA": 0.76}, {"member": "1 × (F⁻ added on the polarisation's positive face and O replaced by F on its negative one)", "note": "Its polar shift is only rough, and can be off by up to 40% of the crystal's. It's taken from its middle cations' bonded anions alone, as the film is too thin or too rearranged for their whole cages.", "r²SCAN+rVV10": -0.63, "r²SCAN": -0.63, "PBEsol": -0.58, "LDA": -0.57}, {"member": "1 × (OH⁻ added on the polarisation's positive face and H⁺ added on its negative one)", "note": "Its polar shift is only rough, and can be off by up to 40% of the crystal's. It's taken from its middle cations' bonded anions alone, as the film is too thin or too rearranged for their whole cages.", "r²SCAN+rVV10": -0.77, "r²SCAN": -0.77, "PBEsol": -0.72, "LDA": -0.71}], "agreement": {"margin": 0.05, "all methods": {"on_each_member's_sign": {"agree": 3, "disagree": 0}, "on_each_pair's_order": {"agree": 3, "disagree": 0}}, "r²SCAN against r²SCAN+rVV10": {"on_each_member's_sign": {"agree": 3, "disagree": 0}, "on_each_pair's_order": {"agree": 3, "disagree": 0}, "mean_difference": 0.00333, "mean_absolute_difference_as_percent_of_the_mean_size": 0.5, "mean_absolute_difference_in_changes_between_members_as_percent_of_their_mean_size": 0.6}, "PBEsol against r²SCAN+rVV10": {"on_each_member's_sign": {"agree": 3, "disagree": 0}, "on_each_pair's_order": {"agree": 3, "disagree": 0}, "mean_difference": 0.0133, "mean_absolute_difference_as_percent_of_the_mean_size": 7.2, "mean_absolute_difference_in_changes_between_members_as_percent_of_their_mean_size": 6.9}, "LDA against r²SCAN+rVV10": {"on_each_member's_sign": {"agree": 3, "disagree": 0}, "on_each_pair's_order": {"agree": 3, "disagree": 0}, "mean_difference": 0.02, "mean_absolute_difference_as_percent_of_the_mean_size": 8.1, "mean_absolute_difference_in_changes_between_members_as_percent_of_their_mean_size": 7.5}}}, {"quantity": "the polar shift in the film's middle, as a percentage of the crystal's", "methods_and_checks": [{"for": ["nothing"], "about": "Single points, in VASP unless another code is named, on r²SCAN+rVV10 structures that the learned potential PET-MAD searched, at 0 K with static nuclei. One-shot HSE06 is HSE06's energy and levels on r²SCAN+rVV10's orbitals, without self-consistency. It hasn't been checked against measurements. A search with twice the effort, from another seed, found a lower form, by over 0.02 J/m², in 0 of 40 bare films that keep their phase. The largest gain was 0.00 J/m², or 0% of their mean surface energy. The records give the forms so found, but a film with no such start may have missed as much."}, {"for": ["1 × (F⁻ added on the polarisation's positive face and O replaced by F on its negative one)"], "about": "Single points, in VASP unless another code is named, on r²SCAN+rVV10 structures that the learned potential PET-MAD searched, at 0 K with static nuclei. One-shot HSE06 is HSE06's energy and levels on r²SCAN+rVV10's orbitals, without self-consistency. It hasn't been checked against measurements. A search with twice the effort, from another seed, found a lower form, by over 0.02 J/m², in 3 of 34 films with an ending or moved ions that keep their phase. The largest gain was 0.09 J/m², or 8% of their mean surface energy. The records give the forms so found, but a film with no such start may have missed as much."}, {"for": ["1 × (OH⁻ added on the polarisation's positive face and H⁺ added on its negative one)"], "about": "Single points, in VASP unless another code is named, on r²SCAN+rVV10 structures that the learned potential PET-MAD searched, at 0 K with static nuclei. One-shot HSE06 is HSE06's energy and levels on r²SCAN+rVV10's orbitals, without self-consistency. It hasn't been checked against measurements. A search with twice the effort, from another seed, found a lower form, by over 0.02 J/m², in 3 of 34 films with an ending or moved ions that keep their phase. The largest gain was 0.09 J/m², or 8% of their mean surface energy. The records give the forms so found, but a film with no such start may have missed as much. With hydrogen on the faces, the levels depend on which of several nearly tied arrangements is lowest. In 33 of our first 94 watered films with several forms, those within 0.1 eV of each other differed by over 0.5 eV in the vacuum's step, and by up to 1.9 eV, or 30% of an ionisation energy."}], "members": [{"member": "nothing", "note": "Its faces have over 11 μC/cm² of uncancelled charge. Its polar shift is only rough, and can be off by up to 40% of the crystal's. It's taken from its middle cations' bonded anions alone, as the film is too thin or too rearranged for their whole cages."}, {"member": "1 × (F⁻ added on the polarisation's positive face and O replaced by F on its negative one)", "note": "Its polar shift is only rough, and can be off by up to 40% of the crystal's. It's taken from its middle cations' bonded anions alone, as the film is too thin or too rearranged for their whole cages."}, {"member": "1 × (OH⁻ added on the polarisation's positive face and H⁺ added on its negative one)", "note": "Its polar shift is only rough, and can be off by up to 40% of the crystal's. It's taken from its middle cations' bonded anions alone, as the film is too thin or too rearranged for their whole cages."}]}]}